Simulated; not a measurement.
{"material": "amorphous Mg₀.₈Hf₀.₂O₁.₂ on 4H-SiC", "family": "amorphous insulators on GaN and silicon carbide", "design": {"channel": "4H-SiC", "host": "Mg", "guest": "Hf", "share": 0.2, "nitrogen": 0}, "what": "one cell of amorphous Mg₀.₈Hf₀.₂O₁.₂", "formula": "Hf11Mg44O66", "method": "Quenched from the melt with the learned potential PET-MAD, which also gave the vibrations, and relaxed with its cell in r²SCAN (our DFT code). The gap with vibrations is from one snapshot, so its difference from the gap at rest is noisy. A gap is at Γ. It passes over one filled level for every 20 anions, and up to as many empty ones that are spread over fewer than ten atoms. The optical permittivity is from r²SCAN in VASP.", "check_against_measurements": {"summary": "Barriers for holes were compared with 18 photoemission values from three groups, mostly of simple oxides on GaN. A change of insulator within one group's values was 0.63 eV off, against 1.03 eV for predicting no change, but among the metal oxides alone it was hardly better than predicting no change. Barriers for electrons failed the same check (1.6 eV off, no better than no change), and oxynitrides, the interface's own dipole and the other properties are unchecked.", "properties": {"barrier for holes": {"bar": "missed, with an error in a change of 0.63 eV, where 0.5 was allowed and predicting no change gives 1.03", "least_change_taken_as_resolved": "0.65 eV"}}, "failed": {"barrier for electrons": "an error in a change of 1.63 eV, against a bar of 0.50 and 1.60 for predicting no change"}}, "known_limit": "Against 12 measured cases on GaN and SiC, ten of this method's conduction edges were within about 0.8 eV, as often high as low. MgO's was about 3 eV too low, and that of an oxide of Al and Ti 1.5 eV too high. So a change in the barrier for electrons between insulators was no better than predicting none.", "caveats": ["By our own rule, a cell is partly crystallised if its cations' strongest Bragg peak is over half a perfect crystal's. Glassy ones have 0.15 to 0.4 of it, and some lie between.", "The hybrid's gaps of these glasses can miss those of real films by about 2 eV either way. Silica's is 9.9 eV against a measured 8.9 (Afanas'ev and Stesmans, 2000), and MgO's barriers on GaN are 2.3 eV for holes and 0.1 for electrons, against a measured 1.2 and 2.8 (Supardan and colleagues, 2019)."], "quench_ps": 14.7, "partly_crystallised": false, "density_g_cm3": 4.844, "optical_permittivity_zz": 3.225, "gap_ev": {"r2scan": 3.965, "hse06": 4.937, "dielectric_dependent_pbe0": 6.242, "dielectric_dependent_pbe0_with_vibrations": 6.098}, "cations": {"Hf": {"anions_around": 6.0, "median_bond_angstrom": 2.104}, "Mg": {"anions_around": 4.705, "median_bond_angstrom": 2.032}}, "largest_force_left_ev_angstrom": 0.028, "structure_from_learned_potential": {"lattice_angstrom": [[11.216, 0.0, 0.0], [0.0, 11.216, 0.0], [0.0, 0.0, 11.216]], "sites_fractional": [["O", 0.914, 0.1739, 0.1293], ["Mg", 0.8698, 0.3188, 0.2347], ["O", 0.1383, 0.0882, 0.0196], ["Mg", 0.4683, 0.6917, 0.4504], ["Mg", 0.1224, 0.4292, 0.9107], ["Mg", 0.9718, 0.5783, 0.1605], ["Hf", 0.972, 0.4903, 0.4375], ["O", 0.3029, 0.4567, 0.2657], ["O", 0.0775, 0.3476, 0.5346], ["O", 0.8316, 0.3185, 0.8368], ["Mg", 0.3552, 0.497, 0.0783], ["Mg", 0.6462, 0.0296, 0.6698], ["Mg", 0.8911, 0.893, 0.7753], ["Mg", 0.6006, 0.5643, 0.8808], ["O", 0.018, 0.4844, 0.7636], ["O", 0.6539, 0.13, 0.8122], ["Hf", 0.314, 0.6055, 0.7786], ["O", 0.1097, 0.6896, 0.2037], ["Hf", 0.8989, 0.7847, 0.5188], ["Mg", 0.0512, 0.092, 0.8708], ["O", 0.6713, 0.1507, 0.0602], ["Mg", 0.2149, 0.7269, 0.5387], ["Hf", 0.1922, 0.2127, 0.457], ["Mg", 0.6984, 0.9887, 0.9101], ["Mg", 0.7788, 0.0676, 0.1875], ["O", 0.1985, 0.1374, 0.6199], ["Mg", 0.5424, 0.6329, 0.1631], ["Mg", 0.3991, 0.9715, 0.5452], ["O", 0.4762, 0.8802, 0.1333], ["O", 0.921, 0.72, 0.6883], ["Mg", 0.2696, 0.2096, 0.0076], ["O", 0.0903, 0.9568, 0.7691], ["Mg", 0.2012, 0.7087, 0.0555], ["O", 0.8048, 0.4418, 0.36], ["O", 0.7773, 0.3789, 0.096], ["O", 0.916, 0.9551, 0.6053], ["O", 0.6, 0.6991, 0.0082], ["Mg", 0.8424, 0.455, 0.9497], ["O", 0.2297, 0.3737, 0.0404], ["O", 0.5158, 0.8404, 0.5308], ["O", 0.3673, 0.6735, 0.1172], ["O", 0.3539, 0.215, 0.8577], ["Mg", 0.2298, 0.2503, 0.7443], ["Mg", 0.1227, 0.8488, 0.2977], ["Mg", 0.2398, 0.8573, 0.7837], ["Mg", 0.9347, 0.9272, 0.0295], ["O", 0.5185, 0.4644, 0.1683], ["Mg", 0.3273, 0.0976, 0.264], ["O", 0.6828, 0.0431, 0.5034], ["O", 0.9451, 0.7868, 0.9259], ["O", 0.8331, 0.9001, 0.3857], ["O", 0.0196, 0.4319, 0.2668], ["Mg", 0.6135, 0.1455, 0.3635], ["O", 0.5972, 0.7296, 0.3016], ["Mg", 0.6418, 0.848, 0.1792], ["Mg", 0.2636, 0.9795, 0.0658], ["Mg", 0.5144, 0.4972, 0.6031], ["O", 0.8473, 0.22, 0.5875], ["O", 0.2693, 0.8447, 0.9632], ["O", 0.2517, 0.9403, 0.2344], ["O", 0.9975, 0.9271, 0.1929], ["O", 0.5404, 0.5281, 0.4274], ["O", 0.1333, 0.5722, 0.4701], ["Mg", 0.2308, 0.4632, 0.5685], ["Hf", 0.1065, 0.9794, 0.5921], ["O", 0.046, 0.0915, 0.4494], ["O", 0.0717, 0.2567, 0.8133], ["O", 0.992, 0.5246, 0.9952], ["O", 0.0773, 0.8342, 0.4717], ["O", 0.5245, 0.3479, 0.6907], ["O", 0.4135, 0.764, 0.7921], ["Mg", 0.2166, 0.6005, 0.3156], ["O", 0.6008, 0.603, 0.7082], ["O", 0.1864, 0.6054, 0.9172], ["O", 0.3498, 0.1071, 0.4337], ["Mg", 0.5311, 0.047, 0.1063], ["Hf", 0.9486, 0.3342, 0.6962], ["O", 0.421, 0.5352, 0.9075], ["O", 0.5779, 0.2904, 0.4581], ["Hf", 0.4532, 0.8036, 0.9697], ["O", 0.2669, 0.4248, 0.7455], ["O", 0.261, 0.8911, 0.6083], ["O", 0.5178, 0.9647, 0.9303], ["O", 0.6278, 0.0011, 0.2654], ["Mg", 0.0602, 0.0951, 0.1805], ["Mg", 0.6517, 0.881, 0.4249], ["Hf", 0.4608, 0.3904, 0.3416], ["O", 0.9172, 0.6572, 0.3876], ["Mg", 0.3684, 0.8098, 0.2425], ["Hf", 0.6138, 0.322, 0.0934], ["Mg", 0.4276, 0.3714, 0.8355], ["Mg", 0.8296, 0.1917, 0.971], ["O", 0.1651, 0.7035, 0.7225], ["O", 0.7828, 0.5922, 0.8677], ["O", 0.4745, 0.0759, 0.6571], ["Mg", 0.5776, 0.7766, 0.6854], ["Hf", 0.0194, 0.6481, 0.8329], ["O", 0.1789, 0.2032, 0.2721], ["O", 0.7047, 0.8841, 0.7606], ["Mg", 0.1683, 0.3632, 0.2029], ["O", 0.3739, 0.1118, 0.0993], ["O", 0.3323, 0.3405, 0.4836], ["Mg", 0.7843, 0.7207, 0.9951], ["Mg", 0.721, 0.6065, 0.3738], ["O", 0.7629, 0.9078, 0.0709], ["Hf", 0.8575, 0.0786, 0.4735], ["Mg", 0.7467, 0.3351, 0.4844], ["O", 0.7945, 0.1853, 0.3388], ["O", 0.7334, 0.7136, 0.526], ["Mg", 0.4788, 0.1004, 0.8268], ["Mg", 0.4606, 0.2287, 0.5726], ["O", 0.5879, 0.3766, 0.9272], ["O", 0.8211, 0.6721, 0.1609], ["Mg", 0.6632, 0.2953, 0.7863], ["Mg", 0.7762, 0.6063, 0.6839], ["Mg", 0.8913, 0.7995, 0.2505], ["O", 0.853, 0.4609, 0.5889], ["O", 0.8861, 0.0378, 0.8985], ["O", 0.5202, 0.2476, 0.2406], ["O", 0.3121, 0.7299, 0.3819], ["O", 0.3583, 0.5944, 0.5981]]}, "structure_after_r2scan": {"lattice_angstrom": [[11.037, -0.048, -0.075], [-0.048, 11.317, 0.039], [-0.075, 0.039, 11.223]], "sites_fractional": [["O", 0.9145, 0.1778, 0.1254], ["Mg", 0.8689, 0.3191, 0.2335], ["O", 0.1399, 0.0863, 0.0205], ["Mg", 0.4606, 0.6897, 0.4553], ["Mg", 0.1231, 0.4293, 0.9107], ["Mg", 0.9613, 0.5769, 0.1611], ["Hf", 0.9685, 0.489, 0.4388], ["O", 0.2991, 0.4628, 0.2645], ["O", 0.0761, 0.347, 0.5342], ["O", 0.8302, 0.3184, 0.8366], ["Mg", 0.3528, 0.5006, 0.0774], ["Mg", 0.6496, 0.0314, 0.6715], ["Mg", 0.8977, 0.8926, 0.7758], ["Mg", 0.601, 0.5621, 0.8809], ["O", 0.0158, 0.4832, 0.7657], ["O", 0.6596, 0.1292, 0.8176], ["Hf", 0.3125, 0.6051, 0.7777], ["O", 0.0993, 0.6946, 0.2056], ["Hf", 0.8942, 0.7859, 0.5212], ["Mg", 0.0536, 0.0901, 0.8704], ["O", 0.6691, 0.1562, 0.065], ["Mg", 0.2104, 0.7265, 0.5402], ["Hf", 0.193, 0.2129, 0.4537], ["Mg", 0.7, 0.9801, 0.9052], ["Mg", 0.7789, 0.0719, 0.1864], ["O", 0.2009, 0.1376, 0.6171], ["Mg", 0.5458, 0.6339, 0.1607], ["Mg", 0.4, 0.9735, 0.5459], ["O", 0.4907, 0.872, 0.1281], ["O", 0.9198, 0.7213, 0.6906], ["Mg", 0.271, 0.2081, 0.0064], ["O", 0.0915, 0.9571, 0.7676], ["Mg", 0.1965, 0.7117, 0.0571], ["O", 0.8008, 0.4411, 0.3595], ["O", 0.7724, 0.3863, 0.1007], ["O", 0.9148, 0.9557, 0.604], ["O", 0.6018, 0.6932, 0.0022], ["Mg", 0.8408, 0.4504, 0.9507], ["O", 0.2317, 0.3709, 0.0392], ["O", 0.5111, 0.8403, 0.5292], ["O", 0.3668, 0.675, 0.1171], ["O", 0.3527, 0.2144, 0.8556], ["Mg", 0.229, 0.2519, 0.7402], ["Mg", 0.1426, 0.8533, 0.3038], ["Mg", 0.2399, 0.8554, 0.7838], ["Mg", 0.9378, 0.9267, 0.0328], ["O", 0.5187, 0.466, 0.1702], ["Mg", 0.3438, 0.1091, 0.2606], ["O", 0.6801, 0.0427, 0.503], ["O", 0.949, 0.7858, 0.9305], ["O", 0.8292, 0.896, 0.3832], ["O", 0.0181, 0.4344, 0.268], ["Mg", 0.6104, 0.146, 0.3624], ["O", 0.5877, 0.7308, 0.3044], ["Mg", 0.6592, 0.8442, 0.186], ["Mg", 0.2674, 0.9791, 0.0682], ["Mg", 0.5112, 0.4939, 0.6035], ["O", 0.8471, 0.2177, 0.586], ["O", 0.2682, 0.8457, 0.9641], ["O", 0.272, 0.9446, 0.2381], ["O", 0.0071, 0.9298, 0.1964], ["O", 0.5396, 0.5288, 0.4303], ["O", 0.1305, 0.5735, 0.4705], ["Mg", 0.2284, 0.4628, 0.5666], ["Hf", 0.1075, 0.9806, 0.5907], ["O", 0.0462, 0.0908, 0.4447], ["O", 0.0712, 0.2536, 0.8106], ["O", 0.9914, 0.5217, 0.9997], ["O", 0.074, 0.8348, 0.4703], ["O", 0.5208, 0.3452, 0.6903], ["O", 0.4125, 0.7615, 0.7906], ["Mg", 0.21, 0.6029, 0.3151], ["O", 0.5977, 0.5998, 0.7095], ["O", 0.1869, 0.6051, 0.9199], ["O", 0.3544, 0.1129, 0.435], ["Mg", 0.5379, 0.037, 0.0991], ["Hf", 0.9477, 0.3333, 0.6963], ["O", 0.42, 0.5338, 0.9079], ["O", 0.5772, 0.2904, 0.4571], ["Hf", 0.4535, 0.8, 0.9685], ["O", 0.265, 0.4254, 0.7439], ["O", 0.2607, 0.8907, 0.6075], ["O", 0.5174, 0.9603, 0.9247], ["O", 0.6268, 0.0016, 0.2657], ["Mg", 0.062, 0.0985, 0.1797], ["Mg", 0.6463, 0.8838, 0.4241], ["Hf", 0.4585, 0.3932, 0.3413], ["O", 0.91, 0.6551, 0.3945], ["Mg", 0.387, 0.8109, 0.2471], ["Hf", 0.6091, 0.3225, 0.095], ["Mg", 0.4248, 0.3717, 0.8358], ["Mg", 0.8227, 0.1841, 0.9628], ["O", 0.1626, 0.7025, 0.7238], ["O", 0.789, 0.5915, 0.8677], ["O", 0.4771, 0.0765, 0.6586], ["Mg", 0.5796, 0.7741, 0.6817], ["Hf", 0.0145, 0.6452, 0.8361], ["O", 0.1837, 0.2062, 0.269], ["O", 0.7073, 0.8828, 0.7573], ["Mg", 0.1661, 0.3653, 0.2006], ["O", 0.3824, 0.1103, 0.0918], ["O", 0.3307, 0.3441, 0.4819], ["Mg", 0.7846, 0.7215, 0.9933], ["Mg", 0.714, 0.6066, 0.3829], ["O", 0.7612, 0.9157, 0.066], ["Hf", 0.8563, 0.0783, 0.4714], ["Mg", 0.7458, 0.3341, 0.4846], ["O", 0.7944, 0.1851, 0.3364], ["O", 0.7269, 0.7138, 0.5321], ["Mg", 0.4784, 0.0998, 0.8282], ["Mg", 0.4596, 0.2261, 0.57], ["O", 0.5873, 0.3745, 0.9273], ["O", 0.8164, 0.6857, 0.1636], ["Mg", 0.66, 0.2936, 0.7865], ["Mg", 0.7751, 0.6042, 0.6838], ["Mg", 0.9144, 0.7928, 0.2598], ["O", 0.8489, 0.4596, 0.5895], ["O", 0.8884, 0.0337, 0.8971], ["O", 0.5089, 0.2487, 0.243], ["O", 0.3044, 0.735, 0.3793], ["O", 0.3558, 0.5959, 0.5957]]}, "run_times": ["r²SCAN and HSE06 on the channel's crystal in our DFT code (8 atoms): 8 s on 16 vCPUs (Intel Xeon).", "melt, quench and vibrations of the glass with PET-MAD, 6 runs (121 atoms): 2,111 to 2,794 s each on 4 vCPUs (AMD EPYC).", "r²SCAN relaxation of the glass in our DFT code, 6 runs (121 atoms): 128 to 686 s each on 16 vCPUs (AMD EPYC, Intel Xeon).", "levels of the glass in our DFT code, once with HSE06 and twice with dielectric-dependent PBE0, 6 runs (121 atoms): 360 to 688 s each on 16 vCPUs (AMD EPYC, Intel Xeon).", "melt and quench of the insulator on the channel with PET-MAD, 10 runs (290 atoms): 724 to 1,868 s each on 16 vCPUs (AMD EPYC, Intel Xeon).", "r²SCAN relaxation of the stack in our DFT code, 10 runs (386 atoms): 193 to 521 s each on 16 vCPUs (AMD EPYC, Intel Xeon)."]}